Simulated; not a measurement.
{"formula": "CaPtH2F8", "space_group": "C2/m", "property": "effective masses", "method": {"name": "r²SCAN+rVV10 without spin–orbit coupling or phonons, as the bare bands' conductivity masses, averaged over each edge's carriers at 300 K", "program": "The DFT code and BoltzTraP2 26.3.1"}, "notes": ["A carrier's mass is the harmonic mean over directions.", "The distance to the next band is the least at one k-point, among the states within 0.1 eV of the edge.", "Spin–orbit coupling on its heavy atoms can change the masses markedly.", "Values are capped at 50 mₑ. A heavier mass is only rough, and the interpolation's noise can make it far too light.", "Coordinates of k are in the reciprocal axes of the conventional cell.", "The remaining notes are on the crystal's structure and ground state.", "In our tests on compounds of Rh, Ir, Pd, Pt or Au with oxygen or a halogen, the gap in r²SCAN+rVV10 was typically 30 to 50% narrower than HSE06's, which may itself be too wide.", "With spin–orbit coupling a gap in r²SCAN+rVV10 is usually too narrow, so it needn't be nearer the real one than the gap without."], "caution": "Some of these results are doubtful; see the notes after them.", "values": {"electron_mass_mₑ": 8.7, "electron_masses_by_direction_mₑ": {"along b": 3.4, "along c": 23, "normal to the bc plane": "over 50"}, "electron_density_of_states_mass_mₑ": 16, "effective_density_of_conduction_states_at_300_K_per_cm3": 1.5e+21, "conduction_bottom_at": "zone-boundary point k = (0.5, 0.5, −0.5)", "distance_to_the_next_conduction_band_eV": 0.11, "hole_mass_mₑ": 7.9, "hole_masses_by_direction_mₑ": {"along a": 4.7, "along b": 6.3, "normal to the ab plane": "over 50"}, "hole_density_of_states_mass_mₑ": 8.2, "effective_density_of_valence_states_at_300_K_per_cm3": 5.9e+20, "valence_top_at": "zone-boundary point k = (1, 0, −0.5)", "distance_to_the_next_valence_band_eV": 0.19}, "structure": {"cell": {"a": 8.139, "b": 5.52, "c": 6.693, "beta": 94.42}, "sites": [["Ca", "2a", 0, 0, 0], ["Pt", "2c", 0, 0, 0.5], ["H", "4i", 0.2765, 0, 0.7686], ["F", "4i", 0.2377, 0, 0.5576], ["F", "4i", 0.2754, 0, 0.9174], ["F", "8j", 0.0103, 0.2312, 0.2817]], "relaxed_in": "r²SCAN+rVV10", "starting_structure": "a calculated one from the Alexandria database"}, "ground_state": {"method": "r²SCAN+rVV10", "program": "dft", "energy_above_hull_meV_per_atom": 56, "magnetic_order": "none"}, "notes_on_the_results": {"notes": ["Electrons, whose edge lies at the zone-boundary point k = (0.5, 0.5, −0.5): 3.35 mₑ along b, 23.3 along c and 520 normal to the bc plane, with a harmonic mean of 8.74. Their density-of-states mass, with all bands and valleys, is 15.5 mₑ. At the edge's own wavevector, the next band lies 0.36 eV higher. Among the states within 0.1 eV of the edge, that vertical distance falls to about 0.11 eV.", "Holes, whose edge lies at the zone-boundary point k = (1, 0, −0.5): 4.65 mₑ along a, 6.26 along b and 150 normal to the ab plane, with a harmonic mean of 7.86. Their density-of-states mass, with all bands and valleys, is 8.23 mₑ. At the edge's own wavevector, the next band lies 0.40 eV lower. Among the states within 0.1 eV of the edge, that vertical distance falls to about 0.19 eV."], "on_the_method": {"known_error": "We have no test on bands as narrow as its electrons' and holes', whose masses depend strongly on the functional, and whose real carriers often hop as small polarons."}}, "run_times": {"this_property": ["r²SCAN+rVV10 single point with band energies, 4 runs (12 atoms, 60 k-points): from 8 s (bands at 105 k-points) to 37 s (bands at 320 k-points) on 16 vCPUs (Intel Xeon), summing to 72 s.", "BoltzTraP2, band interpolation and Boltzmann transport (12 atoms, 5 bands, 362 irreducible k-points): 7 s on 4 vCPUs (AMD EPYC).", "Together these used 20 vCPU-minutes."]}}